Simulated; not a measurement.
{"material": "amorphous Al₆₈Mg₃₂ oxynitride with 17% N", "nominal_atomic_percent": {"Al": 30.42, "Mg": 14.32, "N": 9.39, "O": 45.86}, "how_its_cells_were_made": "The learned potential PET-MAD-S 1.6 cooled 6 melts of about 98 atoms (starting temperature 3400 to 4000 K) at 76 to 87 K/ps, with its pressure corrected to DFT's, to 45% of their starting temperature, and then to 300 K in a few ps. VASP, in r²SCAN+rVV10 without spin, then relaxed each glass's atoms and volume at 0 K. Springs kept the hot anions from pairing. So fast a quench leaves more disorder than a real glass has, and the composition may really crystallise or unmix.", "cell": "Number 6 of 6. One cell's values scatter about the glass's.", "atoms_in_the_cell": {"Al": 29, "Mg": 14, "N": 9, "O": 44}, "structure": {"method": "A learned potential's quench, last relaxed in r²SCAN+rVV10 by our DFT code.", "cubic_cell_side_angstrom": 10.132, "positions_angstrom": {"Al": [[9.96, 5.53, 0.28], [1.1, 0.94, 2.4], [4.33, 7.53, 5.73], [6.61, 8.7, 7.55], [5.18, 7.49, 2.65], [1.37, 3.42, 4.77], [8.07, 1.29, 9.23], [2.39, 2.18, 7.4], [1.9, 9.63, 5.22], [1.32, 3.05, 0.04], [0.15, 8.29, 0.74], [6.94, 1.47, 6.81], [5.13, 4.42, 0.61], [0.97, 0.08, 9.25], [3.72, 9.68, 7.8], [0.0, 5.27, 3.25], [1.94, 7.52, 7.42], [3.26, 3.1, 2.56], [9.9, 1.28, 6.71], [9.07, 7.47, 8.23], [6.18, 9.63, 4.52], [5.2, 4.19, 4.93], [9.01, 0.31, 4.59], [8.78, 2.14, 1.93], [3.78, 1.69, 10.0], [3.2, 5.07, 6.68], [8.26, 3.45, 5.05], [8.2, 7.46, 3.1], [7.24, 5.74, 6.44]], "Mg": [[3.88, 9.82, 2.56], [5.94, 1.98, 2.21], [7.76, 4.46, 8.79], [2.58, 6.39, 4.27], [9.64, 7.77, 5.7], [4.41, 1.57, 5.21], [7.27, 6.81, 0.49], [7.17, 4.66, 2.45], [5.4, 3.44, 7.92], [7.91, 9.75, 1.97], [4.88, 6.65, 8.75], [6.05, 9.66, 10.09], [0.32, 4.61, 7.17], [2.69, 5.98, 1.37]], "N": [[8.7, 8.04, 1.51], [2.12, 1.68, 9.17], [0.14, 9.79, 5.73], [8.38, 1.67, 5.68], [7.82, 7.52, 6.78], [2.54, 7.99, 5.7], [7.52, 1.21, 0.85], [0.98, 2.58, 6.4], [4.41, 5.74, 5.47]], "O": [[6.71, 6.59, 2.64], [3.8, 1.48, 1.64], [7.81, 9.16, 3.97], [1.03, 6.76, 0.61], [1.72, 2.42, 3.29], [9.8, 3.92, 4.31], [3.54, 3.49, 7.34], [9.42, 6.7, 4.08], [6.4, 7.93, 9.23], [2.16, 9.05, 8.36], [9.71, 1.1, 8.51], [3.78, 3.22, 4.35], [5.07, 3.83, 2.3], [7.66, 2.87, 3.1], [0.36, 4.25, 9.29], [6.14, 5.27, 7.79], [5.61, 8.99, 1.78], [0.32, 6.85, 7.29], [1.09, 9.84, 0.95], [5.28, 8.17, 4.38], [2.61, 3.83, 1.0], [4.87, 3.02, 9.73], [1.73, 4.99, 5.72], [7.21, 0.09, 8.26], [6.93, 4.75, 4.8], [3.14, 0.66, 6.47], [2.16, 10.03, 3.52], [9.48, 0.76, 2.96], [5.76, 2.72, 6.07], [1.71, 5.23, 3.06], [8.7, 6.16, 9.34], [8.54, 4.53, 6.71], [9.86, 8.75, 9.18], [5.34, 0.76, 3.69], [6.08, 0.0, 6.17], [4.47, 6.02, 0.43], [4.79, 8.3, 7.3], [6.87, 4.74, 0.46], [9.2, 5.01, 1.8], [3.03, 6.26, 7.96], [4.52, 0.31, 9.15], [7.28, 2.58, 8.27], [0.22, 2.24, 1.16], [3.48, 7.31, 2.68]]}}, "density": {"method": "The volume that VASP's r²SCAN+rVV10 gave after the learned potential's quench.", "known_error": "It was 4% from the measured density (root mean square) in 45 oxide glasses and dense films.", "g_per_cm3": 3.12}, "thermal_conductivity": {"method": "Calculated by the harmonic theory of Allen and Feldman, in r²SCAN+rVV10 without spin, by our plane-wave PAW DFT code. That relaxed the cell's atoms again at its volume, to 0.003 eV/Å, and found its force constants by perturbation theory, at 500 eV and Γ. They were interpolated to 4×4×4 wavevectors, with the long-ranged forces of the Born charges. A mode's diffusivity sums its couplings to the others by the heat flux, and we gave that sum's delta function a Gaussian's standard deviation of 1.5 meV, which is four spacings of the lower half of the modes. The modes have Bose–Einstein statistics, and the structure is frozen at every temperature. Anharmonicity, the long free paths of sound waves, any electrons' heat and a film's interfaces are left out.", "known_error": "It usually reads low, and it failed its check on films. For about 55 bulk oxide glasses at room temperature, it gave a median 0.8 of the measured value, and 0.65 to 1.1 for eight in ten. About a quarter of those were measured as diffusivities, which we multiplied by our own heat capacities. For 19 oxide and nitride films the median was 0.8 too, but that range was 0.5 to 1.6, and it predicted the changes between one laboratory's films no better than assuming none. In–Zn and In–Ga–Zn oxides read 0.45 to 0.75, and no oxide of Hf or Zr could be checked. Other temperatures are nearly unchecked, and the cold values can be much lower still, as Si₃N₄'s was at 100 K.", "at_300_k_w_per_m_k": 1.53, "along_x_y_and_z_at_300_k_w_per_m_k": [1.55, 1.52, 1.52], "by_temperature_w_per_m_k": {"100 K": 0.588, "150 K": 0.944, "200 K": 1.21, "250 K": 1.4, "300 K": 1.53, "400 K": 1.7, "500 K": 1.8, "600 K": 1.86}}, "dielectric_response": {"method": "Perturbation theory in r²SCAN+rVV10 by our DFT code, on a shifted 2×2×2 mesh, with the ions' part from the harmonic modes at Γ. One soft mode can dominate that part in a cell.", "known_error": "These weren't themselves checked against measurements. In 356 oxide cells both constants were a median 2% above those of a method in VASP, whose static constant erred by about 25% against measured oxides. That one was 1.6 to 1.8 times too high for five of nine films with much La or Zr, and only 0.4 to 0.6 of the four highest measured constants, those of Nb₂O₅, SrTa₂O₆, LaLuO₃ and a bismuth borate.", "electronic_dielectric_constant": 3.12, "static_dielectric_constant": 10.7, "mean_born_charges_e": {"Al": 2.64, "Mg": 2.01, "N": -2.18, "O": -1.93}}, "run_times": ["r²SCAN+rVV10 relaxation, perturbation theory with a field and Allen–Feldman sums in our DFT code (96 atoms): 317 s on 16 vCPUs (AMD EPYC)."]}